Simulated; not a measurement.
{"material": "amorphous Ta₃₉Si₃₇Hf₂₄ oxide", "family": "amorphous high-κ oxides", "design": {"base": "Ta", "second": "Si", "second_percent": 37, "third": "Hf", "third_percent": 24, "fourth": null, "fourth_percent": 0, "nitrogen": 0}, "nominal_atomic_percent": {"Hf": 7.51, "O": 68.7, "Si": 11.58, "Ta": 12.21}, "method": "One cell of this glass, which learned potentials quenched from the melt and DFT then relaxed. One cell's values scatter about the glass's. Springs kept the hot anions from pairing. So fast a quench leaves more disorder than a real glass has, and the composition may really crystallise or unmix. VASP then calculated the cells in r²SCAN+rVV10 at one k-point, without spin. A cell counts as relaxed if no force is over 0.15 eV/Å. A learned potential proposes how the ions follow a strain or a field, and directions in which it slides are pinned. That can leave one cell's modulus a fifth too high. The moduli are Voigt's averages, an upper bound. Neighbours are counted within 1.32 times the cation's usual distance to its three nearest anions, and their means are over the cations. The mean bond length averages each kind of bond's median. The formation energy is from the elements' crystals and molecules, whose runs had their own cutoff and k-meshes, with no correction. The electrons' responses are plain r²SCAN's. The spectrum is of independent electrons on a finer mesh, with the empty bands raised by HSE06's shift. Tauc's line is fitted where α is 30,000 to 200,000 per cm, and no gap is given where it ends well below the cells' lowest transitions. The index is at 633 nm, from ε∞ in a finite field, with that spectrum's dispersion.", "check_against_measurements": {"summary": "Against measurements on dense films and bulk glasses of oxides and oxynitrides, this method's mean error, and its root-mean-square error in a change, were: density 1% low and 5% (45 cases); Young's modulus 18% low and 21% (29 cases); index 1% high and 3% (34 cases); dielectric constant κ 3% low and 37% (76 cases); Tauc gap 13% low and 23% (31 cases, and 1 with no value). Over amorphous materials of all sorts, they were 1% high and 2% for 50 bond lengths, and 1% high and 13% for 53 coordination numbers. No formation energy or thermal conductivity was compared.", "properties": {"density": {"bar": "met", "least_change_taken_as_resolved": "12%"}, "Young's modulus": {"bar": "missed, with an error in a change of 21% (23% among films), against a bar of 11% and 64% for predicting no change", "least_change_taken_as_resolved": "26%"}, "refractive index": {"bar": "missed, with an error in a change of 4.1% among films, against a bar of 3.5% and 19% for predicting no change", "least_change_taken_as_resolved": "7%"}, "dielectric constant κ": {"bar": "missed, with an error in a change of 37% (45% among films), against a bar of 15% and 90% for predicting no change", "least_change_taken_as_resolved": "57%"}, "Tauc gap": {"bar": "missed, with an error in a change of 23%, against a bar of 9% and 39% for predicting no change", "least_change_taken_as_resolved": "26%"}, "mean bond length": {"bar": "missed, with an error in a change of 2.7% among films, against a bar of 2% and 22% for predicting no change", "least_change_taken_as_resolved": "4%"}, "mean coordination number": {"bar": "missed, with an error in a change of 13% (15% among films), against a bar of 10% and 69% for predicting no change", "least_change_taken_as_resolved": "17%"}}}, "atoms_in_the_cell": {"Hf": 7, "O": 66, "Si": 11, "Ta": 12}, "density_g_per_cm3": 6.109, "mean_coordination": 5.067, "mean_bond_length_angstrom": 1.887, "formation_energy_ev_per_atom": -3.135, "static_dielectric_constant": 12.635, "refractive_index": 1.885, "tauc_gap_ev": 5.065, "electronic_dielectric_constant": 3.447, "hse06_gap_between_levels_at_gamma_ev": 4.75, "failures": ["It gave no elastic constants. They came out unstable, which this method's noise can cause."], "structure_from_the_learned_potential": {"cubic_cell_side_angstrom": 11.029, "positions_angstrom": {"Hf": [[0.637, 10.817, 4.727], [5.897, 8.197, 2.553], [7.806, 7.043, 5.215], [4.8, 9.067, 7.268], [9.459, 4.084, 10.109], [6.521, 2.135, 2.892], [3.229, 2.46, 5.571]], "O": [[1.994, 9.387, 3.825], [2.183, 6.901, 4.793], [0.373, 6.003, 6.861], [1.553, 3.442, 6.493], [2.546, 2.207, 1.727], [5.356, 10.857, 8.236], [4.364, 8.382, 3.76], [4.806, 7.409, 1.054], [10.007, 0.773, 4.918], [5.357, 7.137, 7.091], [5.993, 9.973, 5.807], [2.177, 1.021, 4.94], [4.978, 1.363, 5.981], [7.552, 8.651, 3.803], [9.491, 0.035, 8.576], [10.682, 8.401, 8.488], [10.771, 3.261, 8.735], [9.468, 7.072, 4.194], [3.701, 0.104, 10.685], [2.662, 3.888, 4.201], [5.135, 2.181, 1.448], [10.234, 0.717, 10.914], [7.901, 4.972, 11.008], [8.564, 7.334, 7.043], [3.758, 8.957, 9.004], [3.261, 8.96, 6.08], [0.207, 2.007, 2.71], [6.786, 4.491, 2.293], [0.406, 9.825, 6.38], [9.323, 5.123, 2.168], [1.172, 4.718, 2.055], [7.379, 1.215, 4.846], [8.498, 2.335, 9.814], [7.702, 10.908, 10.484], [3.429, 2.269, 7.627], [5.786, 4.493, 7.123], [4.428, 5.57, 9.034], [5.472, 3.543, 4.191], [0.969, 0.97, 7.79], [10.72, 7.877, 1.477], [1.465, 10.146, 9.527], [4.259, 5.244, 2.597], [4.974, 2.395, 9.742], [2.623, 8.909, 0.39], [3.36, 5.332, 6.545], [8.702, 9.675, 1.539], [6.155, 9.829, 1.453], [2.682, 6.381, 10.796], [0.15, 4.602, 4.403], [10.316, 5.941, 9.71], [1.112, 10.773, 1.448], [7.696, 7.047, 1.782], [3.528, 4.036, 0.238], [7.855, 5.075, 5.476], [8.849, 2.853, 3.596], [2.281, 7.42, 2.166], [10.663, 9.488, 3.382], [9.02, 2.809, 6.224], [1.812, 1.985, 10.359], [6.931, 2.237, 7.596], [7.675, 1.03, 1.786], [10.54, 3.254, 0.695], [6.131, 6.381, 4.008], [5.396, 0.615, 3.595], [2.144, 4.382, 9.107], [8.637, 4.887, 8.218]], "Si": [[3.24, 7.42, 0.851], [3.009, 8.327, 4.609], [2.95, 9.818, 10.069], [4.708, 5.66, 7.423], [8.911, 0.804, 9.916], [7.882, 5.451, 1.481], [8.893, 1.886, 4.933], [3.24, 5.089, 10.014], [5.64, 4.958, 3.418], [5.945, 0.36, 5.083], [7.491, 10.632, 1.051]], "Ta": [[5.252, 1.617, 8.021], [1.102, 8.967, 2.056], [7.67, 3.97, 6.959], [10.483, 3.806, 2.823], [2.816, 4.036, 2.271], [10.073, 6.713, 8.053], [0.585, 1.544, 0.847], [3.858, 1.934, 0.144], [9.222, 8.287, 2.716], [1.583, 5.274, 5.599], [1.419, 2.75, 8.366], [0.145, 10.309, 8.174]]}}, "structure_relaxed_by_dft": {"cubic_cell_side_angstrom": 10.916, "positions_angstrom": {"Hf": [[0.791, 10.878, 4.622], [5.841, 8.181, 2.5], [7.556, 7.01, 5.274], [4.836, 8.894, 7.276], [9.306, 4.073, 10.055], [6.493, 2.094, 2.888], [3.397, 2.677, 5.516]], "O": [[2.023, 9.352, 3.799], [2.163, 6.886, 4.824], [0.314, 5.953, 6.812], [1.499, 3.458, 6.395], [2.456, 2.174, 1.666], [5.196, 10.747, 8.174], [4.342, 8.34, 3.753], [4.774, 7.32, 1.03], [9.942, 0.736, 4.885], [5.415, 6.933, 6.886], [6.035, 9.81, 5.849], [2.29, 1.211, 4.888], [4.958, 1.321, 5.916], [7.417, 8.614, 3.821], [9.391, 0.074, 8.306], [10.577, 8.352, 8.398], [10.636, 3.239, 8.702], [9.243, 6.976, 4.247], [3.712, 0.074, 10.613], [2.523, 3.92, 4.087], [4.994, 2.222, 1.557], [10.179, 0.69, 10.649], [7.663, 4.892, 10.901], [8.398, 7.3, 7.063], [3.85, 8.723, 9.024], [3.294, 8.893, 6.108], [0.184, 1.932, 2.696], [6.682, 4.399, 2.381], [0.541, 9.755, 6.218], [9.177, 5.057, 2.091], [1.095, 4.693, 1.951], [7.333, 1.209, 4.838], [8.376, 2.322, 9.675], [7.668, 10.742, 10.281], [3.444, 2.355, 7.572], [5.696, 4.188, 7.176], [4.368, 5.569, 8.88], [5.224, 3.493, 4.235], [0.988, 1.003, 7.626], [10.568, 7.749, 1.523], [1.566, 10.034, 9.309], [4.184, 5.205, 2.51], [5.081, 2.346, 9.701], [2.573, 8.812, 0.427], [3.438, 5.072, 6.312], [8.589, 9.592, 1.568], [6.045, 9.766, 1.328], [2.617, 6.323, 10.696], [0.072, 4.613, 4.323], [10.176, 5.922, 9.709], [1.063, 10.641, 1.426], [7.539, 6.98, 1.801], [3.5, 3.991, 0.165], [7.63, 5.015, 5.508], [8.725, 2.804, 3.548], [2.263, 7.296, 2.199], [10.568, 9.378, 3.416], [9.057, 2.833, 6.152], [1.845, 1.963, 10.203], [6.994, 2.04, 7.468], [7.562, 1.077, 1.65], [10.383, 3.168, 0.697], [5.983, 6.325, 4.004], [5.435, 0.488, 3.554], [2.071, 4.43, 8.95], [8.54, 4.869, 8.186]], "Si": [[3.207, 7.329, 0.872], [3.005, 8.292, 4.622], [2.982, 9.673, 9.978], [4.7, 5.483, 7.281], [8.834, 0.791, 9.678], [7.703, 5.389, 1.486], [8.847, 1.856, 4.902], [3.188, 5.075, 9.866], [5.486, 4.907, 3.434], [5.934, 0.291, 5.068], [7.414, 10.526, 0.963]], "Ta": [[5.247, 1.627, 7.934], [1.082, 8.832, 2.062], [7.643, 3.849, 6.948], [10.347, 3.747, 2.744], [2.741, 4.004, 2.186], [9.926, 6.66, 8.025], [0.591, 1.495, 0.797], [3.853, 1.916, 0.127], [9.119, 8.222, 2.796], [1.482, 5.224, 5.5], [1.395, 2.761, 8.241], [0.192, 10.215, 7.991]]}}, "run_times": ["melt and quench on the learned potential PET-MAD-S 1.6 (with VASP's single points, to correct its pressure), 6 runs (96 to 102 atoms): 4,636 to 10,394 s each on 4 vCPUs (AMD EPYC, Intel Xeon).", "r²SCAN+rVV10 relaxation in VASP, 6 runs (96 to 102 atoms): 417 to 991 s each on 16 vCPUs (AMD EPYC).", "r²SCAN response to a field in VASP, 4 runs (96 to 102 atoms): 2,061 to 3,485 s each on 16 vCPUs (AMD EPYC).", "r²SCAN+rVV10 force constants in VASP, 4 runs (96 to 102 atoms): 797 to 1,098 s each on 16 vCPUs (AMD EPYC).", "r²SCAN+rVV10 elastic constants in VASP, 5 runs (96 to 102 atoms): 786 to 1,699 s each on 16 vCPUs (AMD EPYC, Intel Xeon).", "HSE06 levels in VASP, 4 runs (96 to 102 atoms): 161 to 320 s each on 16 vCPUs (AMD EPYC, Intel Xeon).", "r²SCAN optical spectrum in VASP, 4 runs (96 to 102 atoms): 556 to 878 s each on 16 vCPUs (AMD EPYC).", "r²SCAN response to a field in VASP (again, by damped steps, as the Born charges had missed their sum rule), 2 runs (96 atoms): 3,927 to 5,297 s each on 16 vCPUs (AMD EPYC).", "r²SCAN+rVV10 elastic constants in VASP, with no result: 1,281 s on 16 vCPUs (Intel Xeon)."]}